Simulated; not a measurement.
{"formula": "BaLaRh4", "space_group": "F-43m", "property": "surface energy and work function", "of": {"face": "(1 1 1)", "terminations": ["Ba, with 3 Rh at 1.68 Å beneath it as cut", "Rh, with La at 0.55 Å beneath it as cut"]}, "method": {"name": "r²SCAN on a slab", "program": "dft", "known_error": "In our r²SCAN tests, work functions were 0.2 eV too low on average and up to 0.7 (37 faces of 16 crystals), and five elements' mean surface energies within 21% of measurement; compounds' are untested."}, "notes": ["The surface stress is rough: in our test on one face of a metal, it went from 0.8 to 1.9 N/m with the mesh and the thickness.", "The cut breaks 23.1 Ba–Rh (3.21 Å), 11.6 Ba–La (3.35 Å), 11.6 La–Rh (3.21 Å) and 11.6 Rh–Rh (2.74 Å) bonds per nm², for the two new faces together.", "The slab's two sides differ, so its energy and stress are their means, and any pair of numbers is in the order of the terminations.", "The slab is bare and stoichiometric. A learned potential (PET-OMat) chose its cut and starting positions, from which r²SCAN relaxed it, with its middle held. A reconstruction may have been missed, and no other thickness was tried."], "structure": {"cell": {"a": 7.741}, "sites": [["Ba", "4a", 0, 0, 0], ["La", "4c", 0.25, 0.25, 0.25], ["Rh", "16e", 0.6247, 0.6247, 0.6247]], "relaxed_in": "r²SCAN", "starting_structure": "a calculated one from the Alexandria database", "slab": {"atoms": 18, "thickness_A": 13.4, "surface_cell": {"a": 5.47, "b": 5.47, "gamma": 120.0}}}, "values": {"mean_surface_energy_J_per_m2": 1.2, "work_function_eV": [1.55, 2.94], "mean_tensile_surface_stress_averaged_over_directions_N_per_m": 3.3, "outer_atoms_move_out_from_slab_middle_A": [{"Ba": 0.13}, {"Rh": -0.19}]}, "ground_state": {"method": "r²SCAN", "program": "dft", "energy_above_hull_meV_per_atom": 21, "magnetic_order": "none"}, "notes_on_the_results": {"notes": ["Another cut of this face gives 1.2 J/m², as the mean of its two sides."]}, "run_times": {"this_property": ["The learned potential PET-OMat, first guess at the structure, which DFT may not use (6 atoms): 9 s on 4 vCPUs (AMD EPYC).", "The learned potential PET-OMat, screening and relaxations of candidate slabs, 3 runs (at most 112 atoms): from 40 s (1 face) to 2.7 min (7 faces) on 16 vCPUs, summing to 4.7 min.", "r²SCAN relaxation in a fixed cell, 4 runs (cell with vacuum): from 17 s (18 atoms, 49 k-points, 5 steps) to 2.4 min (36 atoms, 28 k-points, 11 steps) on 16 vCPUs, summing to 5.9 min.", "r²SCAN relaxation in a fixed cell (48 atoms, 25 k-points, cell with vacuum, 6 steps): 2.3 min on 4 vCPUs (AMD EPYC 9R45).", "r²SCAN single point, 6 runs: from 17 s (18 atoms, 100 k-points, cell with vacuum) to 1.7 min (12 atoms, 900 k-points) on 16 vCPUs, summing to 6.8 min.", "r²SCAN single point, 3 runs: from 89 s (6 atoms, 1,500 k-points) to 3.1 min (12 atoms, 833 k-points) on 4 vCPUs (Intel Xeon), summing to 6.8 min.", "Together these used 5.2 vCPU-hours.", "These runs were for 5 cuts of its faces together."]}}